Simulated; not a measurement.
{"formula": "YAlTeO6", "space_group": "P-31c", "property": "lattice thermal conductivity", "of": {"temperature_K": 300}, "method": {"name": "the phonons' Boltzmann equation with three-phonon, four-phonon and isotope scattering, and wave-like tunnelling between branches, on forces from r²SCAN", "program": "The DFT code, phono3py 4.13 and FourPhonon 1.3, with our own scripts for the force constants", "known_error": "In our test of r²SCAN near 300 K on 44 crystals that are bonded in three dimensions, it lay typically 13% above single crystals' measured values and 50% above polycrystals', and one in ten was off by a factor of 2."}, "notes": ["The conductivity is a mean over directions, for the perfect lattice as it is at 0 K, whether or not that survives to this temperature.", "The force constants were fitted to the forces in 78 randomly displaced supercells, with Born charges found by perturbation theory with r²SCAN.", "The strongest bonds set the cubic forces' share, which says little of a loosely held atom.", "The carriers' medians are weighted by the heat that each mode carries, and that of the free path needn't be the product of the other two. These medians follow whichever modes still carry the heat, so more scattering can raise them.", "Branches are counted from the lowest at each wavevector.", "The phonons' mesh has 405 wavevectors, and a listed mode's share of the heat is that of all its equivalent wavevectors together. The modes nearest Γ also stand for the longer waves that the mesh misses, so their shares, and those of the lowest frequencies, depend on the mesh.", "Tunnelling between branches is in the conductivity, and is left out of the shares of the heat and of the medians.", "The crystal is taken as perfectly ordered, and any mixing of its elements on one kind of site, as in a solid solution, would usually lower the conductivity, and greatly if their masses differ widely.", "Wavevectors q are in the reciprocal axes of the conventional cell.", "The values leave out spin–orbit coupling.", "The remaining notes are on the crystal's structure and ground state.", "The gap in r²SCAN is typically 20 to 30% too narrow, by our tests."], "values": {"conductivity_W_per_m_K": 12, "conductivity_by_axis_W_per_m_K": {"a": 13, "b": 13, "c": 9.9}, "isotopically_pure_conductivity_W_per_m_K": 12, "conductivity_in_100_nm_grains_W_per_m_K": 7.3, "conductivity_by_axis_within_one_100_nm_grain_W_per_m_K": {"a": 7.9, "b": 7.9, "c": 6.1}, "frequency_below_which_heat_is_carried_in_100_nm_grains_cm-1": {"50%": 103, "90%": 260}, "percent_of_heat_by_the_lowest_three_branches_in_100_nm_grains": 53, "lattice_thermal_diffusivity_mm2_per_s": 4.7, "isochoric_heat_capacity_MJ_per_m3_K": 2.47, "heat_carriers": {"median_free_path_nm": 46, "median_speed_km_per_s": 3.5, "median_lifetime_ps": 12, "percent_of_heat_capacity_that_carries_half_the_heat": 1.2}, "frequency_below_which_heat_is_carried_cm-1": {"50%": 81, "90%": 201}, "percent_of_heat_by_frequency_cm-1": {"0 to 50": 20, "50 to 100": 41, "100 to 150": 24, "150 to 200": 5, "200 to 250": 3, "250 to 300": 2, "over 300": 5}, "percent_of_heat_by_branch": {"1": 20, "2": 21, "3": 25, "4": 9, "5": 8, "6": 3, "7 to 54": 15}, "modes_that_carry_the_most_heat": [{"branch": 3, "at": "q = (1/9, 0, 0)", "equivalent_wavevectors": 6, "frequency_cm-1": 66, "speed_km_per_s": 7.5, "lifetime_ps": 31, "percent_of_heat": 8.4}, {"branch": 1, "at": "q = (1/9, 0, 1/5)", "equivalent_wavevectors": 12, "frequency_cm-1": 41, "speed_km_per_s": 3.7, "lifetime_ps": 56, "percent_of_heat": 6.1}, {"branch": 3, "at": "q = (1/9, 0, 1/5)", "equivalent_wavevectors": 12, "frequency_cm-1": 79, "speed_km_per_s": 7.0, "lifetime_ps": 15, "percent_of_heat": 5.7}, {"branch": 3, "at": "q = (0, 0, 1/5)", "equivalent_wavevectors": 2, "frequency_cm-1": 43, "speed_km_per_s": 6.2, "lifetime_ps": 79, "percent_of_heat": 4.0}, {"branch": 2, "at": "q = (1/9, 0, 1/5)", "equivalent_wavevectors": 12, "frequency_cm-1": 44, "speed_km_per_s": 4.5, "lifetime_ps": 25, "percent_of_heat": 3.9}, {"branch": 2, "at": "q = (1/9, 0, 0)", "equivalent_wavevectors": 6, "frequency_cm-1": 41, "speed_km_per_s": 4.7, "lifetime_ps": 24, "percent_of_heat": 2.5}, {"branch": 1, "at": "q = (1/9, 0, 0)", "equivalent_wavevectors": 6, "frequency_cm-1": 29, "speed_km_per_s": 3.3, "lifetime_ps": 43, "percent_of_heat": 2.2}, {"branch": 5, "at": "q = (1/9, 0, 2/5)", "equivalent_wavevectors": 12, "frequency_cm-1": 103, "speed_km_per_s": 5.7, "lifetime_ps": 10, "percent_of_heat": 2.1}], "heat_capacity_weighted_anharmonic_linewidth_percent_of_frequency": 0.9, "cubic_forces_at_classical_thermal_displacements_percent_of_harmonic": 12, "four_phonon_percent_of_heat_carrying_phonons_scattering": 2, "tunnelling_percent_of_conductivity": 3}, "structure": {"cell": {"a": 5.017, "c": 9.79}, "sites": [["Y", "2b", 0, 0, 0], ["Al", "2c", "1/3", "2/3", 0.25], ["Te", "2d", "2/3", "1/3", 0.25], ["O", "12i", 0.002, 0.3666, 0.1421]], "relaxed_in": "r²SCAN", "starting_structure": "a calculated one from the Alexandria database"}, "ground_state": {"method": "r²SCAN", "program": "dft", "energy_above_hull_meV_per_atom": 0, "magnetic_order": "none"}, "notes_on_the_results": {"notes": ["The conductivity would be 2% higher without four-phonon scattering, and 1% higher in the relaxation-time approximation.", "Our own correction for the longest sound waves, which phono3py's mesh samples poorly, gives 14% of the conductivity.", "The grains' walls are taken to scatter every phonon. The conductivity in grains includes 0.32 W/(m K) of tunnelling, which was calculated again with the walls' scattering added to the modes' widths. The values by axis within one grain include tunnelling.", "By the fitted force constants, the lowest optical mode at Γ is 109 cm⁻¹, moving the atoms mostly perpendicular to c, with 53% of its kinetic energy on Te, 36% on O and 10% on Al; and the lowest mode of the waves that double the cell, at A, is 66 cm⁻¹, moving the atoms mostly perpendicular to c, with 39% of its kinetic energy on Te, 28% on O and 24% on Y. A mode can be low because its atoms are heavy, so these shares needn't show which atom is held most loosely.", "A separate calculation of its harmonic spectrum, by frozen waves, found no imaginary mode at its own wavevectors."]}, "run_times": {"this_property": ["Drawing of randomly displaced supercells: 3 s on 4 vCPUs (AMD EPYC).", "r²SCAN single point, 76 runs: from 7 s (54 atoms, 2×2×2 k-mesh) to 23 s (90 atoms, 2×2×2 k-mesh) on 16 vCPUs (AMD EPYC), summing to 17 min.", "r²SCAN single point, 6 runs (54 atoms, 6 k-points): 15 to 19 s each on 4 vCPUs (AMD EPYC), summing to 1.8 min.", "r²SCAN DFPT permittivity and Born charges with their ground state (18 atoms, 48 k-points, further k-points of its own for the field's response): 13 s on 16 vCPUs (AMD EPYC).", "phono3py and FourPhonon, phonon Boltzmann transport with three-phonon scattering and randomly sampled four-phonon processes, after a fit of force constants to given forces (18 atoms, 405 three-phonon q-points): 4.8 min on 16 vCPUs (AMD EPYC).", "Together these used 6.0 vCPU-hours."]}}